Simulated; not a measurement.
{"formula": "SrPd2As2", "space_group": "P4/nmm", "property": "Bader charges", "method": {"name": "r²SCAN, with Bader's analysis of the density", "program": "our DFT code", "known_error": "In our tests on over 100 crystals, our DFT code's and VASP's mean charges of an element differed by 0.01 e in the median, and by about 0.3 e at most, in perchlorates, where our DFT code's match a calculation with all the electrons."}, "notes": ["Sites are numbered by element in the order of the structure's list, and are given only where an element's atoms differ by 0.05 e or more.", "A Bader charge is not an oxidation state: in a salt it's usually smaller, and in an alloy it also counts how the atoms share the space.", "Our own script averages the atoms' charges, and gives any maximum of the density on a bond between two like atoms of a non-metal or metalloid to those atoms.", "Electrons between the atoms, as in an electride, count as an atom's unless the density has a maximum there."], "values": {"mean_charges_e": {"Sr": 1.44, "Pd": -0.38, "As": -0.34}, "charges_of_unlike_sites_e": {"Pd1": -0.32, "Pd2": -0.43, "As1": -0.26, "As2": -0.42}, "mean_basin_volumes_Å3": {"Sr": 18.2, "Pd": 19.9, "As": 20.9}}, "structure": {"origin_choice": 2, "cell": {"a": 4.462, "c": 10.041}, "sites": [["Sr", "2c", 0.25, 0.25, 0.251], ["Pd", "2a", 0.75, 0.25, 0], ["Pd", "2c", 0.25, 0.25, 0.6204], ["As", "2b", 0.75, 0.25, 0.5], ["As", "2c", 0.25, 0.25, 0.8705]], "relaxed_in": "r²SCAN", "starting_structure": "a calculated one from the Alexandria database"}, "ground_state": {"method": "r²SCAN", "program": "our DFT code", "energy_above_hull_meV_per_atom": 8, "magnetic_order": "none"}, "notes_on_the_results": {"notes": ["The remaining notes are on the crystal's structure and ground state.", "Another structure of this formula, one from the Materials Project in space group I4/mmm, lies 8 meV per atom below the crystal."]}, "run_times": {"this_property": ["Our DFT code, r²SCAN single point with Bader charges (10 atoms, 432 k-points): 48 s on 4 vCPUs (Intel Xeon)."]}}